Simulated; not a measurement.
{"formula": "Y2HfCo2", "space_group": "Immm", "property": "altermagnetism and spin splitting", "method": {"name": "r²SCAN", "program": "dft", "known_error": "Its classing of a given order agreed with a second analysis for all 137 antiferromagnets in our tests, so it is as sure as the calculated order and structure."}, "notes": ["The values leave out spin–orbit coupling.", "The remaining notes are on the crystal's structure and ground state.", "r²SCAN puts the magnetic metals Cr, Fe and Co too low in energy beside many of their compounds, so one that has been made can seem unstable, most of all where that element is among its competing phases.", "r²SCAN can give a metal moments that are too large, or that the real one lacks, and can choose the wrong order."], "values": {"is_altermagnet": false, "largest_spin_moment_within_a_sphere_μB": 0.82}, "structure": {"cell": {"a": 3.821, "b": 5.714, "c": 9.353}, "sites": [["Y", "4i", 0, 0, 0.2981], ["Hf", "2b", 0, 0.5, 0.5], ["Co", "4g", 0, 0.2993, 0]], "relaxed_in": "r²SCAN", "starting_structure": "a calculated one from the Alexandria database"}, "ground_state": {"method": "r²SCAN", "program": "dft", "energy_above_hull_meV_per_atom": 142, "magnetic_order": "antiferromagnetic"}, "notes_on_the_results": {"notes": ["In the calculated order, spins are parallel out to 3.42 Å, and opposed in all of the Co–Co pairs at 3.82 Å and in all at 4.46 Å. The real crystal's pattern can be another.", "It isn't an altermagnet, since a translation takes one spin's atoms to the other's, which makes the two spins' bands the same at every k-point. None of the orders that were searched is one."]}}